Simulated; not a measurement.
{"series": "Binding of I⁻, to give Cu(II) with n × iodide, at a net charge of +2 − n", "what_changes": "the number of ligands, n", "about": "These values are gathered from the members' own records, and the series may have further members that aren't given here. A pair of members is compared in the methods that have both. The methods disagree on it if two put it in opposite orders, each by more than any stated margin, and it's otherwise too close to tell if one is within that margin. Signs are counted likewise. A percentage is null where the mean size is within the margin. Agreement between methods doesn't show that they're right.", "quantities": [{"quantity": "log₁₀ K of binding, with 12 outer waters", "methods_and_checks": ["Single points in def2-TZVPD and SMD water, with any CCSD(T) in a local approximation (DLPNO) and near its basis limit, on B3LYP-D4's structures and vibrations of the lowest forms that a learned potential proposed, at 25 °C. Any CCSD(T) has ωB97M-V's outer waters. All methods share their arrangements, which scatter by about 6 kJ/mol a solute, so small differences between members may be chance. Against 553 binding constants that were measured, or follow from measured constants, ωB97M-V's values with 12 outer waters were 2.5 powers of ten off on average (50% of their mean size), with a mean error of +1.8. The other methods' average misses were: PBE0-D3(BJ) 3.3, r²SCAN-D4 2.9, CCSD(T) 2.5 (on 131). Between like-charged cases that differ only in the ion or the ligand, the 2741 changes were off by 67% of their measured mean size, and 92% of the 1754 of a power of ten or more had the right sign. Within one oxidation state, the 2708 changes were off by 67% of their measured mean size, and 92% of the 1736 of a power of ten or more had the right sign. The check of ωB97M-V, whose marks were 2 powers of ten, 50% and 85%, was missed."], "members": [{"member": "n = 1", "note": "[Cu(H₂O)₆]²⁺ + I⁻ ⇌ [CuI(H₂O)₄]⁺ + 2 H₂O.", "ωB97M-V": 1.2, "PBE0-D3(BJ)": 3.2, "r²SCAN-D4": 3.0}, {"member": "n = 2", "note": "[CuI(H₂O)₄]⁺ + I⁻ ⇌ [CuI₂(H₂O)₃] + H₂O.", "ωB97M-V": -1.6, "PBE0-D3(BJ)": -1.9, "r²SCAN-D4": -0.7}], "agreement": {"margin": 0.5, "all methods": {"on_each_member's_sign": {"agree": 2, "disagree": 0}, "on_each_pair's_order": {"agree": 1, "disagree": 0}}, "PBE0-D3(BJ) against ωB97M-V": {"on_each_member's_sign": {"agree": 2, "disagree": 0}, "on_each_pair's_order": {"agree": 1, "disagree": 0}, "mean_difference": 0.85, "mean_absolute_difference_as_percent_of_the_mean_size": 82.1, "mean_absolute_difference_in_changes_between_members_as_percent_of_their_mean_size": 82.1}, "r²SCAN-D4 against ωB97M-V": {"on_each_member's_sign": {"agree": 2, "disagree": 0}, "on_each_pair's_order": {"agree": 1, "disagree": 0}, "mean_difference": 1.35, "mean_absolute_difference_as_percent_of_the_mean_size": 96.4, "mean_absolute_difference_in_changes_between_members_as_percent_of_their_mean_size": 32.1}}}, {"quantity": "log₁₀ K of binding, with no outer waters", "methods_and_checks": ["Single points in def2-TZVPD and SMD water, with any CCSD(T) in a local approximation (DLPNO) and near its basis limit, on B3LYP-D4's structures and vibrations of the lowest forms that a learned potential proposed, at 25 °C. Each species' form was chosen by ωB97M-V, allowing for outer waters, and so needn't be its lowest without them, or in another method. Against 553 binding constants that were measured, or follow from measured constants, ωB97M-V's values with no outer waters were 9.3 powers of ten off on average (185% of their mean size), with a mean error of +9.3. The other methods' average misses were: PBE0-D3(BJ) 10.0, r²SCAN-D4 10.1, LC-ωPBE-D3(BJ) 10.4, CCSD(T) 9.1 (on 188). Between like-charged cases that differ only in the ion or the ligand, the 2741 changes were off by 121% of their measured mean size, and 93% of the 1754 of a power of ten or more had the right sign. Within one oxidation state, the 2708 changes were off by 120% of their measured mean size, and 93% of the 1736 of a power of ten or more had the right sign. The check of ωB97M-V, whose marks were 2 powers of ten, 50% and 85%, was missed."], "members": [{"member": "n = 1", "note": "[Cu(H₂O)₆]²⁺ + I⁻ ⇌ [CuI(H₂O)₄]⁺ + 2 H₂O.", "ωB97M-V": 6.4, "PBE0-D3(BJ)": 8.1, "r²SCAN-D4": 8.5, "LC-ωPBE-D3(BJ)": 8.9}, {"member": "n = 2", "note": "[CuI(H₂O)₄]⁺ + I⁻ ⇌ [CuI₂(H₂O)₃] + H₂O.", "ωB97M-V": 5.1, "PBE0-D3(BJ)": 6.4, "r²SCAN-D4": 6.8, "LC-ωPBE-D3(BJ)": 6.8}], "agreement": {"margin": 0.5, "all methods": {"on_each_member's_sign": {"agree": 2, "disagree": 0}, "on_each_pair's_order": {"agree": 1, "disagree": 0}}, "PBE0-D3(BJ) against ωB97M-V": {"on_each_member's_sign": {"agree": 2, "disagree": 0}, "on_each_pair's_order": {"agree": 1, "disagree": 0}, "mean_difference": 1.5, "mean_absolute_difference_as_percent_of_the_mean_size": 26.1, "mean_absolute_difference_in_changes_between_members_as_percent_of_their_mean_size": 30.8}, "r²SCAN-D4 against ωB97M-V": {"on_each_member's_sign": {"agree": 2, "disagree": 0}, "on_each_pair's_order": {"agree": 1, "disagree": 0}, "mean_difference": 1.9, "mean_absolute_difference_as_percent_of_the_mean_size": 33.0, "mean_absolute_difference_in_changes_between_members_as_percent_of_their_mean_size": 30.8}, "LC-ωPBE-D3(BJ) against ωB97M-V": {"on_each_member's_sign": {"agree": 2, "disagree": 0}, "on_each_pair's_order": {"agree": 1, "disagree": 0}, "mean_difference": 2.1, "mean_absolute_difference_as_percent_of_the_mean_size": 36.5, "mean_absolute_difference_in_changes_between_members_as_percent_of_their_mean_size": 61.5}}}, {"quantity": "the product's shortest bond from the centre to that ligand, in Å", "methods_and_checks": ["B3LYP-D4 in C-PCM water, with no outer waters. Each species' form was chosen by ωB97M-V, allowing for outer waters, and so needn't be its lowest without them, or in another method."], "members": [{"member": "n = 1", "note": "In [CuI(H₂O)₄]⁺.", "B3LYP-D4": 2.626}, {"member": "n = 2", "note": "In [CuI₂(H₂O)₃].", "B3LYP-D4": 2.629}]}]}